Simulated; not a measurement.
{"formula": "RbTl2TmCl6", "space_group": "R-3", "property": "effective masses", "method": {"name": "r²SCAN+rVV10 without spin–orbit coupling or phonons, as the bare bands' conductivity masses, averaged over each edge's carriers at 300 K", "program": "Our DFT code and BoltzTraP2 26.3.1"}, "notes": ["A carrier's mass is the harmonic mean over directions.", "The distance to the next band is the least at one k-point, among the states within 0.1 eV of the edge.", "Spin–orbit coupling on its heavy atoms can change the masses markedly.", "Real 4f levels, which are left out, can lie within the gap, and then take the place of a band edge.", "Coordinates of k are in the reciprocal axes of the conventional cell.", "The remaining notes are on the crystal's structure and ground state.", "Tm is calculated as trivalent, with its 4f electrons held in the core, so their moment and levels are left out. Its PAW file is pslibrary's, regenerated with an added f projector that was set by agreement with VASP.", "Tm's empty 4f level may really lie below the conduction band, and narrow the gap.", "The gap in r²SCAN+rVV10 is usually too narrow, unless a real 4f level lies inside it.", "With spin–orbit coupling a gap in r²SCAN+rVV10 is usually too narrow, so it needn't be nearer the real one than the gap without.", "The ground state's values with spin–orbit coupling are our DFT code's without it, plus the changes that VASP finds in r²SCAN, since our DFT code can't add it with our PAW files that hold 4f electrons in the core."], "caution": "Some of these results are doubtful; see the notes after them.", "structure": {"cell": {"a": 8.072, "c": 17.164}, "sites": [["Rb", "3a", 0, 0, 0], ["Tl", "6c", 0, 0, 0.2674], ["Tm", "3b", 0, 0, 0.5], ["Cl", "18f", 0.0301, 0.2731, 0.5886]], "relaxed_in": "r²SCAN+rVV10", "starting_structure": "a calculated one from the Alexandria database"}, "values": {"electron_mass_mₑ": 0.95, "electron_masses_by_direction_mₑ": {"in the ab plane": 1.1, "along c": 0.73}, "electron_density_of_states_mass_mₑ": 0.92, "effective_density_of_conduction_states_at_300_K_per_cm3": 2.2e+19, "conduction_bottom_at": "zone-boundary point k = (0, 0, 1.5)", "distance_to_the_next_conduction_band_eV": 0.67, "hole_mass_mₑ": 3.1, "hole_masses_by_direction_mₑ": {"in the ab plane": 2.4, "along c": 9.2}, "hole_density_of_states_mass_mₑ": 3.3, "effective_density_of_valence_states_at_300_K_per_cm3": 1.5e+20, "valence_top_at": "zone-boundary point k = (0, 0, 1.5)", "distance_to_the_next_valence_band_eV": 0.15}, "ground_state": {"method": "r²SCAN+rVV10", "program": "our DFT code", "energy_above_hull_meV_per_atom": 24, "magnetic_order_without_4f_moments": "none"}, "notes_on_the_results": {"notes": ["The remaining notes are on the crystal's structure and ground state.", "The crystal's relaxation moved far from the starting structure.", "The crystal's relaxation began in space group R3 with 10 atoms in the primitive cell, and ended within 0.03 Å of the higher symmetry of space group R-3.", "The ground state's band edges weren't searched for again with spin–orbit coupling, so its gap with that may be too wide."], "on_the_method": {"known_error": "We have no test on bands as narrow as its holes', whose masses depend strongly on the functional, and whose real carriers often hop as small polarons."}}, "run_times": {"this_property": ["Our DFT code, r²SCAN+rVV10 single point with band energies (10 atoms, 3×3×3 k-mesh, bands at 30 k-points): 6 s on 4 vCPUs (AMD EPYC).", "Our DFT code, r²SCAN+rVV10 single point with band energies, 4 runs (10 atoms, 3×3×3 k-mesh): from 6 s (bands at 206 k-points) to 24 s (bands at 320 k-points) on 16 vCPUs, summing to 48 s.", "BoltzTraP2, band interpolation and Boltzmann transport (10 atoms, 3 bands, 475 irreducible k-points): 6 s on 4 vCPUs (AMD EPYC).", "Together these used 14 vCPU-minutes."]}}